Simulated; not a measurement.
{"formula": "Bi2TiO5", "space_group": "Cmcm", "property": "refractive index and optical absorption", "method": {"name": "r²SCAN by independent particles, moved to HSE06's gap, without excitons, local fields, phonons or spin–orbit coupling", "program": "dft", "known_error": "In our tests on 54 crystals with direct gaps over 1.2 eV, it missed the refractive index measured below the gap by 3% on average, while Abbe numbers were about a quarter too high, and absorption near the edge was often only half the measured."}, "notes": ["If p, d or f levels of Bi form a band edge, spin–orbit coupling mixes them, which can brighten a weak or forbidden transition, though not one that parity forbids, and can shrink the spread between polarisations.", "The onsets share the error of HSE06's gap. In our tests on 25 oxides of early transition metals to which it gave 2 to 4 eV, HSE06 missed the measured gap, mostly an edge of absorption, by 0.4 eV on average, and was usually too wide.", "The remaining notes are on the crystal's structure and ground state.", "With spin–orbit coupling a gap in r²SCAN is usually too narrow, so it needn't be nearer the real one than the gap without."], "caution": "Some of these results are doubtful; see the notes after them.", "structure": {"cell": {"a": 3.958, "b": 12.531, "c": 10.222}, "sites": [["Bi", "8f", 0, 0.1437, 0.0745], ["Ti", "4c", 0, 0.8385, 0.25], ["O", "4c", 0, 0.2961, 0.25], ["O", "8f", 0, 0.0654, 0.6165], ["O", "8f", 0, 0.2749, 0.5816]], "relaxed_in": "r²SCAN", "starting_structure": "a calculated one from the Materials Project"}, "values": {"refractive_index_at_long_wavelengths": 2.32, "electronic_permittivity": 5.37, "refractive_index_at_589_nm": 2.44, "refractive_index_at_589_nm_by_polarisation": {"along a": 2.39, "along b": 2.35, "along c": 2.59}, "birefringence_at_long_wavelengths": 0.169, "birefringence_at_589_nm": 0.234, "abbe_number": 13, "onset_of_direct_absorption_at_1_per_μm_eV": 3.09, "onset_above_band_gap_eV": 0.36, "onset_of_direct_absorption_at_10_per_μm_eV": 3.8, "direct_absorption_at_589_nm_per_μm": 0, "efficiency_of_an_ideal_solar_cell_0.5_μm_thick_by_direct_absorption_percent": 3.5}, "ground_state": {"method": "r²SCAN", "program": "dft", "energy_above_hull_meV_per_atom": 114, "magnetic_order": "none"}, "notes_on_the_results": {"notes": ["Every transition is moved up by 0.67 eV, which makes the least direct gap 2.89 eV, as in HSE06. The band gap in HSE06 is 2.73 eV, and without phonons nothing is absorbed between the two.", "The transition across r²SCAN's least direct gap, at Γ, is forbidden or nearly so: its Kane energy 2|p|²/m is under 0.01 eV. The first transition at that point whose mean Kane energy is 1 eV or more lies 0.94 eV higher.", "Some polarisation reaches 1 per μm at 2.99 eV, and at 3.91 eV all of them do, a spread of 0.92 eV. By axis, it is first reached at 3.91 eV along a, 3.48 eV along b and 2.99 eV along c.", "Up to 10 eV, the mean ε₂, smoothed by 0.1 eV, has peaks of 6.6 at 4.9 eV and 6.7 at 7.6 eV.", "The mean indices, the absorption, its onsets and the efficiency are from n and k averaged over the three principal polarisations, whose permittivities are the eigenvalues of the complex tensor. The electronic permittivity is the mean of those eigenvalues in the static limit, and so needn't be the mean index squared.", "Sunlight (AM1.5G) offers 3.8 mA/cm² above the band gap of 2.73 eV, of which a film 500 nm thick on a mirror, with no reflection at its front, absorbs 1.6 by direct transitions. With only the radiative loss of a perfect absorber with that gap, a film's efficiency would be 3.5%.", "Spin–orbit coupling, which is left out, narrows the least direct gap by 0.14 eV, and may move the onsets by as much.", "The remaining notes are on the crystal's structure and ground state.", "Another structure of this formula, one from the Materials Project in space group Cmc2_1, lies 101 meV per atom below the crystal.", "Without spin–orbit coupling, a wide gap in r²SCAN of an oxide of Bi is typically within about 10% of the measured edge of absorption."]}, "run_times": {"this_property": ["HSE06 single point with band energies (16 atoms, 48 k-points, bands at 1 k-point): 23 s on 16 vCPUs (AMD EPYC).", "r²SCAN single point with independent-particle optics (16 atoms, 80 k-points, 40-point k-mesh for the optics, 135 bands, k·p interpolation between the k-points): 82 s on 4 vCPUs (AMD EPYC).", "r²SCAN single point with independent-particle optics (16 atoms, 80 k-points, 1 k-point for the optics, 34 empty bands): 20 s on 4 vCPUs (AMD EPYC).", "Together these used 13 vCPU-minutes."]}}